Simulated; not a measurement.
{"series": "MgBr₂ on one layer, antiparallel, on a common lattice", "what_changes": "the lower layer", "about": "These values are gathered from the members' own records, and the series may have further members that aren't given here. A pair of members is compared in the methods that have both. The methods disagree on it if two put it in opposite orders, each by more than any stated margin, and it's otherwise too close to tell if one is within that margin. Signs are counted likewise. A percentage is null where the mean size is within the margin. Agreement between methods doesn't show that they're right.", "quantities": [{"quantity": "the size of the change in the potential's step between the two hollow stackings, in mV", "methods_and_checks": ["Plane-wave PAW DFT in VASP, for free-standing layers with static nuclei, each in its method's own structure. Any values in HSE06 or the RPA are instead single points on the r²SCAN+rVV10 structures. Each layer's type of structure is assumed, and it may never have been made in that form. r²SCAN+rVV10's steps are 10% off measured ones in bilayers and 20% in thicker stacks, for BN and dichalcogenides. It puts MoS₂'s above those of WS₂, MoSe₂ and WSe₂, where the one study of all four puts it lowest. Barriers, binding energies and gaps weren't checked against measurements, and the one wall's width that was is 51% too large. "], "members": [{"member": "GaSe", "r²SCAN+rVV10": 18.4, "LDA": 28.5, "HSE06-D3(BJ)": 16.5}, {"member": "HfSe₂", "r²SCAN+rVV10": 36.1, "LDA": 80.0, "HSE06-D3(BJ)": 29.3}, {"member": "MgBr₂", "r²SCAN+rVV10": 9.6, "LDA": 0.6, "HSE06-D3(BJ)": 8.6}, {"member": "SnSe₂", "r²SCAN+rVV10": 3.0, "LDA": 16.2, "HSE06-D3(BJ)": 2.2}, {"member": "ZrSe₂", "r²SCAN+rVV10": 40.3, "LDA": 91.0, "HSE06-D3(BJ)": 32.5}], "agreement": {"margin": 1.0, "all methods": {"on_each_member's_sign": {"agree": 4, "disagree": 0, "too_close_to_tell": 1}, "on_each_pair's_order": {"agree": 9, "disagree": 1}}, "LDA against r²SCAN+rVV10": {"on_each_member's_sign": {"agree": 4, "disagree": 0, "too_close_to_tell": 1}, "on_each_pair's_order": {"agree": 9, "disagree": 1}, "mean_difference": 21.8, "mean_absolute_difference_as_percent_of_the_mean_size": 118.2, "mean_absolute_difference_in_changes_between_members_as_percent_of_their_mean_size": 151.5}, "HSE06-D3(BJ) against r²SCAN+rVV10": {"on_each_member's_sign": {"agree": 5, "disagree": 0}, "on_each_pair's_order": {"agree": 10, "disagree": 0}, "mean_difference": -3.66, "mean_absolute_difference_as_percent_of_the_mean_size": 17.0, "mean_absolute_difference_in_changes_between_members_as_percent_of_their_mean_size": 19.6}}}, {"quantity": "the barrier to sliding out of the lower hollow, in meV per cell"}, {"quantity": "the binding energy, in meV/Å²"}, {"quantity": "the spacing in the lower hollow, in Å", "methods_and_checks": ["Plane-wave PAW DFT in VASP, for free-standing layers with static nuclei, each in its method's own structure. Any values in HSE06 or the RPA are instead single points on the r²SCAN+rVV10 structures. Each layer's type of structure is assumed, and it may never have been made in that form. r²SCAN+rVV10's steps are 10% off measured ones in bilayers and 20% in thicker stacks, for BN and dichalcogenides. It puts MoS₂'s above those of WS₂, MoSe₂ and WSe₂, where the one study of all four puts it lowest. Barriers, binding energies and gaps weren't checked against measurements, and the one wall's width that was is 51% too large. "], "members": [{"member": "GaSe", "r²SCAN+rVV10": 3.342, "LDA": 3.139}, {"member": "HfSe₂", "r²SCAN+rVV10": 3.254, "LDA": 3.058}, {"member": "MgBr₂", "r²SCAN+rVV10": 3.302, "LDA": 3.138}, {"member": "SnSe₂", "r²SCAN+rVV10": 3.29, "LDA": 3.096}, {"member": "ZrSe₂", "r²SCAN+rVV10": 3.232, "LDA": 3.03}], "agreement": {"margin": 0.005, "all methods": {"on_each_member's_sign": {"agree": 5, "disagree": 0}, "on_each_pair's_order": {"agree": 9, "disagree": 1}}, "LDA against r²SCAN+rVV10": {"on_each_member's_sign": {"agree": 5, "disagree": 0}, "on_each_pair's_order": {"agree": 9, "disagree": 0, "too_close_to_tell": 1}, "mean_difference": -0.192, "mean_absolute_difference_as_percent_of_the_mean_size": 5.8, "mean_absolute_difference_in_changes_between_members_as_percent_of_their_mean_size": 32.1}}}, {"quantity": "the gap in the hollow that is lower in r²SCAN+rVV10, in eV", "methods_and_checks": ["Plane-wave PAW DFT in VASP, for free-standing layers with static nuclei, each in its method's own structure. Any values in HSE06 or the RPA are instead single points on the r²SCAN+rVV10 structures. Each layer's type of structure is assumed, and it may never have been made in that form. r²SCAN+rVV10's steps are 10% off measured ones in bilayers and 20% in thicker stacks, for BN and dichalcogenides. It puts MoS₂'s above those of WS₂, MoSe₂ and WSe₂, where the one study of all four puts it lowest. Barriers, binding energies and gaps weren't checked against measurements, and the one wall's width that was is 51% too large. "], "members": [{"member": "GaSe", "r²SCAN+rVV10": 2.361, "LDA": 2.007, "HSE06": 2.79}, {"member": "HfSe₂", "r²SCAN+rVV10": 1.026, "LDA": 0.4, "HSE06": 1.382}, {"member": "MgBr₂", "r²SCAN+rVV10": 5.522, "LDA": 4.589, "HSE06": 5.917}, {"member": "SnSe₂", "r²SCAN+rVV10": 1.115, "LDA": 0.705, "HSE06": 1.487}, {"member": "ZrSe₂", "r²SCAN+rVV10": 0.873, "LDA": 0.311, "HSE06": 1.236}]}]}